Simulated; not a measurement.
{"formula": "ZnSe", "space_group": "F-43m", "property": "point defect", "of": {"defect": "As on Se's site"}, "method": {"name": "HSE06 supercell at one k-point, with the atoms relaxed from where r²SCAN left them after a search in PBEsol, and corrected for its size, with r²SCAN's changes of energy in a larger supercell of 128 atoms", "program": "VASP 6.6.1, with our DFT code for the band gap and the permittivities, and pydefect 0.10.1 for the correction", "known_error": "Only two deep acceptors' levels were checked, which were 0.06 and 0.13 eV deeper than measured; it binds localised holes less deeply than our study in r²SCAN, by up to 2 eV in the widest gaps; those tests had no larger supercell and no relaxation in the hybrid."}, "notes": ["Charges from +1 to −1 were calculated, in a supercell of 54 atoms whose images lie 12.0 Å apart. There, at one mean-value k-point, away from Γ, VASP relaxed nine defect structures with PBEsol, and then, with r²SCAN, the best at each charge that the defect held. A relaxation stops, often at its first step in the second functional, once it is predicted to gain under 4 meV more in the first or 8 meV in the second, and that gain is counted. One that runs out of steps may have up to 50 meV left. The size correction (after Kumagai and Oba) uses a static permittivity of 9.5.", "Only the nearest neighbours are listed, so longer bonds may be left out.", "The remaining notes are on the crystal's structure and ground state.", "The gap in r²SCAN is typically 20 to 30% too narrow, by our tests."], "caution": "Some of these results are doubtful; see the notes after them.", "structure": {"cell": {"a": 5.666}, "sites": [["Zn", "4a", 0, 0, 0], ["Se", "4c", 0.25, 0.25, 0.25]], "relaxed_in": "r²SCAN", "starting_structure": "a measured one from the Crystallography Open Database"}, "values": {"host_band_gap_eV": 2.42, "stable_charges": [0, -1], "further_charges_may_be_stable": true, "transition_levels": [{"charges": "0/-1", "above_valence_band_eV": 0.65, "below_conduction_band_eV": 1.77}], "capture_of_a_carrier": {"charge_before": 0, "captures": "electron", "zero_phonon_line_eV": 1.77, "relaxation_energy_eV": 0.38, "mean_phonon_energy_meV": 25, "huang_rhys_factor": 15.2, "classical_barrier_to_nonradiative_capture_eV": 1.28, "emission_peak_if_radiative_eV": 1.39, "emission_width_at_300_K_eV": 0.34}}, "measured": ["Measured on ZnSe (F-43m): defect level above the valence band 110 meV (for As, acceptor).", "Measured on ZnSe (F-43m): defect level above the valence band 105 meV (for As, acceptor, Se site, approximate).", "Measured on ZnSe (F-43m): defect level above the valence band 110 meV, or 0.11 eV (for As, acceptor, approximate value).", "Measured on ZnSe (F-43m): defect level above the valence band 110 meV (for As, acceptor, approximate value)."], "ground_state": {"method": "r²SCAN", "program": "our DFT code", "energy_above_hull_meV_per_atom": 0, "magnetic_order": "none"}, "notes_on_the_results": {"notes": ["VASP then relaxed the perfect cell and four of the defect's structures in HSE06, on the same lattice. The perfect cell's atoms hardly moved. The valence-band top is the perfect cell's highest level, moved by r²SCAN's step from its k-point to the true top, and the gap of 2.4 eV is HSE06's by our DFT code.", "With r²SCAN, VASP also relaxed the states that are stable or nearly so in a larger supercell, of 128 atoms whose images lie 16.0 Å apart, and corrected them likewise. That changed their energies by +0.27 eV at +1, +0.10 eV at 0 and −0.02 eV at −1. HSE06 wasn't run in that cell, and its energies at those charges are given the same changes. A still larger cell might move a level by up to as much again, either way.", "As the Fermi level rises through the gap, the defect's charge goes from 0 to −1. (0/−1) lies 0.65 eV above the valence-band top and 1.77 eV below the conduction-band bottom. No positive state was found to be stable in the gap (but no starting structure put a second hole into the first one's distortion).", "Counting from the valence-band top, the study from r²SCAN's energies, in the same gap, has (0/−1) at 0.75 eV. That study's energy at a charge of 0 isn't plain r²SCAN's, whose self-interaction tends to spread a carrier. The trapped hole's energy is taken from its orbital, as calculated in the same structure without that carrier.", "At a charge of −1, it has 4 Zn at 2.36 Å, where Se had 4 Zn at 2.45 Å. At a charge of 0, with one unpaired electron and 41% of the atoms' spin on one As, it has 4 Zn at 2.39 to 2.50 Å, where Se had 4 Zn at 2.45 Å.", "At a charge of +1 it can rearrange, but the best such structure that was found misses being stable by 0.01 eV where it comes nearest: it has 4 Zn at 2.44 to 2.65 Å and 1 Se at 2.51 Å, where Se had 4 Zn at 2.45 Å, and lies 0.6 Å off the site, and one Se atom has moved 1.1 Å towards the defect's site.", "The defect's own relaxation in HSE06 gained 0.02 eV at +1, 0.01 eV at 0 and 0.00 eV at −1. With self-interaction taken out, the study in r²SCAN traps a hole 0.75 eV from the valence-band top, at a charge of 0. Methods can differ by half an eV or more on such a carrier, even on one structure.", "At a charge of 0 the defect can capture an electron from the conduction-band bottom, which frees 1.77 eV. The atoms then move, by 2.7 amu^½ Å in mass-weighted distance, and give 0.38 eV to phonons, so the emission peaks at 1.39 eV. Of that relaxation, 0.11 eV is the correction for the cell's size, mostly for the ions' polarisation beyond it. The motion and its forces are only those within the cell. By the forces that set off that motion, the phonons' mean energy is 25 meV, and so the Huang–Rhys factor is 15. That makes the band 0.23 eV wide at half its height in the cold, and 0.34 eV at 300 K. The two states' parabolas cross 1.3 eV up, which is the classical barrier to capture without light. Any error in HSE06's gap passes into these energies. Stiff modes rule the phonons' mean energy, so the Huang–Rhys factor is a lower bound. In our one test, HSE06 put the emission of C in GaN 0.6 eV too low.", "HSE06 often makes so wide a gap too narrow, by a few tenths of an eV or, in the widest, by over 2 eV, so levels may lie further from one edge or both than is given, and one just inside the true gap may be missed."]}, "run_times": {"this_property": ["Our DFT code, r²SCAN single point (2 atoms, 6×6×6 k-mesh): 4 s on 4 vCPUs (Intel Xeon).", "Our DFT code, HSE06 single point (2 atoms, 6×6×6 k-mesh): 4 s on 16 vCPUs (Intel Xeon).", "Our DFT code, r²SCAN single point with band energies (2 atoms, 7×7×7 k-mesh, bands at 4 k-points): 4 s on 4 vCPUs (Intel Xeon).", "Our DFT code, r²SCAN DFPT Γ-point phonons, permittivity and Born charges with their ground state (2 atoms, 7×7×7 k-mesh, 10×10×10 k-mesh for the density and further k-points of its own for the field's response): 21 s on 4 vCPUs (Intel Xeon).", "pydefect, finite-size charge corrections, 20 runs: 2 to 3 s each on 4 vCPUs, summing to 44 s.", "Its runs, timed or not, include those on the perfect crystal, and the semilocal search for the defect's structures."]}}